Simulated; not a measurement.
{"formula": "Sr3Fe3NbSi2O14", "space_group": "P321", "property": "vacancy", "of": {"defect": "Si vacancy", "charge": 0}, "method": {"name": "r²SCAN+U (U = 2.5 eV on Fe) supercell, relaxed in a fixed cell", "program": "dft", "known_error": ""}, "notes": ["It is in a ferrimagnetic supercell of 138 atoms that repeats every 10.3 Å.", "In the compound the chemical potential of Si is at most its element's, and wherever it is lower, the vacancy costs less by as much.", "Only the neutral defect was calculated, though in a crystal with a gap a charged one may cost less.", "The remaining notes are on the crystal's structure and ground state.", "In our tests on oxides, the gap in r²SCAN with a U missed measured ones by 0.5 eV on average, and was about as often too wide as too narrow.", "r²SCAN+U can choose the wrong magnetic order, or give one to a crystal that really has none."], "caution": "The crystal's structure or ground state is in some doubt; see the notes after the results.", "structure": {"cell": {"a": 8.321, "c": 5.141}, "sites": [["Sr", "3e", 0.4302, 0, 0], ["Fe", "3f", 0.7519, 0, 0.5], ["Nb", "1a", 0, 0, 0], ["Si", "2d", "1/3", "2/3", 0.4605], ["O", "2d", "1/3", "2/3", 0.7718], ["O", "6g", 0.0842, 0.2188, 0.7689], ["O", "6g", 0.1669, 0.6923, 0.3289]], "relaxed_in": "r²SCAN+U (U = 2.5 eV on Fe)", "starting_structure": "a calculated one from the Materials Cloud three-dimensional crystals database, as copied in the data set Massive Atomic Diversity"}, "values": {"formation_energy_with_its_atom_put_in_its_element_eV": 12.55, "element_as": "Si (space group Fd-3m)", "change_of_net_moment_muB": 0.0}, "ground_state": {"method": "r²SCAN+U", "program": "dft", "energy_above_hull_meV_per_atom": 13, "magnetic_order": "ferrimagnetic", "kind_of_order_is_decided_in_this_method": false}, "notes_on_the_results": {"notes": ["Relaxing moves the nearest atoms: 4 O by between 0.62 Å inwards and 0.29 Å outwards. That counts only the distance from the site, and the whole move is up to 1.68 Å. The distances that shorten by 0.4 Å or more, to under 3.6 Å, are 1 O–Sr from 2.93 to 2.50 Å, 1 Fe–O from 2.78 to 1.93 Å, 1 O–Sr from 3.94 to 2.77 Å, 4 Fe–O from 2.80 to 2.18 Å, 1 O–O from 2.73 to 1.43 Å, 1 Fe–Sr from 4.03 to 3.55 Å and 16 more, which may include new bonds. One further Fe atom moves by 0.6 Å.", "The crystal's gap in r²SCAN+U is 2.98 eV, and the vacancy leaves 4.0 electrons in it, about 0.5 eV above the valence band (from 0.3 to 0.8 eV in this cell), and 2.0 electrons in it, about 1.4 eV above the valence band. Its empty levels lie down to about 0.1 eV under the conduction band, and further filled levels lie up to about 0.2 eV above the valence band.", "If Si's charge in the crystal is +4, as was assumed, its vacancy leaves four holes. A U can hold them on single atoms, so relaxations were started with them on chosen atoms, and with none chosen. In the lowest, no single atom with a U takes up much of them. Every start ended in that state. No start put a lone hole on a single anion. Other placements may be lower.", "A learned potential (PET-OMat) finds the crystal itself ready to distort, which may be its own error, so DFT started from the undistorted crystal. There was no general search for other minima, and one may be lower. Five further starting structures for DFT had a new bond or two between the vacancy's anions, or one anion moved into the empty site. One of the second kind gave the lowest form. Also relaxed: the same site from a starting structure with an anion in the empty site, 0.10 eV higher (its largest move is O's 1.36 Å, its shortest new contact is O–O at 1.26 Å and its highest filled level lies about 0.5 eV above the valence band); the same site from a starting structure with bonded anions, 0.73 eV higher (its largest move is O's 1.96 Å, its shortest new contact is O–O at 1.33 Å and its highest filled level lies about 0.8 eV above the valence band); the same site from a starting structure with bonded anions, 0.76 eV higher (its largest move is O's 1.35 Å, its shortest new contact is O–O at 1.46 Å and its highest filled level lies about 1.1 eV above the valence band); the same site from a starting structure with bonded anions, 0.77 eV higher; the same site from the undistorted crystal, 1.35 eV higher.", "The remaining notes are on the crystal's structure and ground state.", "The magnetic order is undecided, since most of the net moment is that of Fe spins, alone or in chains or layers, on which the other spins' couplings largely cancel, and no order was obtained that differs only in that these alternate.", "A non-collinear magnetic order, of which none was calculated, is likely to be lower.", "In its magnetic order, a distortion shifts atoms by up to 0.02 Å, which is averaged out in the structure that is given."]}, "run_times": {"this_property": ["The learned potential PET-OMat, relaxations of a supercell with a vacancy (137 atoms, 1 defect position): 2.6 min on 16 vCPUs (Intel Xeon).", "r²SCAN+U relaxation in a fixed cell, 20 runs (6 k-points, spin-polarised): from 5.9 min (138 atoms, 7 steps) to 27 min (137 atoms, 19 steps) on 16 vCPUs, summing to 5.5 h.", "r²SCAN+U single point (23 atoms, 36 k-points, spin-polarised): 46 s on 4 vCPUs (Intel Xeon).", "r²SCAN+U single point, 4 runs (spin-polarised): from 33 s (23 atoms, 72 k-points) to 10 min (137 atoms, 12 k-points) on 16 vCPUs (Intel Xeon), summing to 24 min.", "Together these used 96 vCPU-hours.", "Its runs, timed or not, include those on the perfect crystal, but not any shared ones behind its element's energy."]}}